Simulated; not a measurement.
{"formula": "V2GeC", "space_group": "P6_3/mmc", "property": "the optical frequencies, with the atoms that move in each", "method": {"name": "lattice dynamics at Γ, starting from the crystal as relaxed in BLYP", "program": "our DFT code", "run_in": "BLYP", "as_run": ["Our DFT code calculated the vibrations at Γ by perturbation theory in BLYP, for the relaxed crystal."], "in_general": "The harmonic frequencies at the zone centre of the primitive cell are calculated in the ground state's own method and magnetic order, for a metal or an insulator. They leave out the longitudinal shift, anharmonicity and the rest of the zone, so they can't show that a crystal is stable. Against 15 or more crystals' measurements, r²SCAN's and HSE06's highest frequency was typically 2 or 3% off, more if soft. Our DFT code gives the force constants, or VASP the forces on displaced atoms, from which our own scripts take them. The scripts impose the crystal's symmetry and the acoustic sum rule, and find the modes."}, "notes": ["Our DFT code calculated the vibrations at Γ by perturbation theory in BLYP, for the relaxed crystal."], "values": {"lowest_optical_vibration_at_Γ_in_cm⁻¹": 104, "highest_vibration_at_Γ_without_the_longitudinal_shift_in_cm⁻¹": 624}, "structure": {"cell": {"a": 3.069, "c": 12.239}, "sites": [["V", "4f", "1/3", "2/3", 0.5869], ["Ge", "2c", "1/3", "2/3", 0.25], ["C", "2a", 0, 0, 0]], "relaxed_in": "BLYP", "starting_structure": "a calculated one from the Materials Project"}, "notes_on_the_results": {"notes": ["Optical vibrations at Γ in cm⁻¹, each with the element that has the largest share of its kinetic energy: 104 (×2, 98% Ge), 105 (×2, 90% V), 138 (×2, 61% Ge), 145 (92% V), 182 (91% Ge), 235 (×2, 98% V), 240 (×2, 100% V), 257 (61% Ge), 291 (100% V), 317 (91% V), 577 (92% C), 577 (91% C), 623 (×2, 90% C), 624 (×2, 90% C).", "Each element's frequency in cm⁻¹, if one of its atoms moved in every primitive cell, all in step, with the other atoms held, as a root mean square over sites and directions: V 239, Ge 146 and C 580. That leaves out the forces between an atom and its own copies, the nearest 3.1 Å away, so an atom that moved alone could be far faster. The root mean square of all the frequencies at Γ, with the three acoustic ones as zero, is 344 cm⁻¹."]}, "run_times": {"this_calculation": ["Our DFT code, BLYP DFPT Γ-point phonons with their ground state (8 atoms, 1,024 k-points): 77 s on 16 vCPUs (Intel Xeon)."]}}